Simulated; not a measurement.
{"formula": "CaAu2Zn10", "space_group": "Fmmm", "property": "plasma frequency and Fermi velocity", "method": {"name": "r²SCAN", "program": "The DFT code and BoltzTraP2 26.3.1", "known_error": "In our tests on 28 metals, its plasma frequencies missed the measured ones by 13% in the median and were mostly too high, most of all in the magnets Fe and FeSn, at 1.7 and 2.6 times the measured."}, "notes": ["BoltzTraP2 interpolated the bands from 3541 irreducible k-points. The sums over the Fermi surface are at 300 K, without spin–orbit coupling. The plasma frequency is Drude's, unscreened. All electrons are taken to have one mean free path λ, which isn't calculated. Correlations that make electrons heavier are left out."], "structure": {"cell": {"a": 5.391, "b": 12.349, "c": 12.698}, "sites": [["Ca", "4a", 0, 0, 0], ["Au", "8e", 0.25, 0.25, 0], ["Zn", "8d", 0.25, 0, 0.25], ["Zn", "16m", 0, 0.108, 0.385], ["Zn", "16m", 0, 0.1771, 0.1793]], "relaxed_in": "r²SCAN", "starting_structure": "a calculated one from the Alexandria database"}, "values": {"plasma_frequency_eV": 5.83, "rms_fermi_velocity_1e5_m_per_s": 8.19, "resistivity_times_mean_free_path_1e-16_ohm_m2": 12.9, "lowest_plasma_frequency_eV": 5.24, "highest_plasma_frequency_eV": 6.5, "resistivity_times_mean_free_path_along_best_axis_1e-16_ohm_m2": 11.0, "resistivity_times_mean_free_path_along_worst_axis_1e-16_ohm_m2": 15.1}, "ground_state": {"method": "r²SCAN", "program": "dft", "energy_above_hull_meV_per_atom": 78, "magnetic_order": "none"}, "notes_on_the_results": {"notes": ["The plasma frequency is 6.50 eV along a, 5.70 along b and 5.24 along c, with a root mean square of 5.83. On their own k-mesh, these sums have 0.32 states per eV and atom at the Fermi level.", "The resistivity times λ is 11.0 × 10⁻¹⁶ Ω m² along a, 13.4 along b and 15.1 along c, with a harmonic mean of 12.9."]}, "run_times": {"this_property": ["r²SCAN single point with band energies, 10 runs (13 atoms, 256 k-points): from 13 s (bands at 71 k-points) to 72 s (bands at 1,770 k-points) on 16 vCPUs (Intel Xeon), summing to 6.2 min.", "BoltzTraP2, band interpolation and Boltzmann transport, 4 runs (13 atoms, 7 bands): from 8 s (71 irreducible k-points) to 18 s (1,323 irreducible k-points) on 4 vCPUs (AMD EPYC), summing to 46 s.", "BoltzTraP2, band interpolation and Boltzmann transport (13 atoms, 7 bands, 3,541 irreducible k-points): 54 s on 32 vCPUs (AMD EPYC).", "Together these used 2.2 vCPU-hours."]}}